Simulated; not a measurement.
{"formula": "YAgS2", "space_group": "I4_1md", "property": "band gap", "method": {"name": "HSE06, without phonons or spin–orbit coupling, but for the values that name the coupling", "program": "dft", "known_error": "In our tests on 80 compounds of Cu or Ag, HSE06 missed the measured gap by 0.35 eV on average, and was usually too narrow."}, "notes": ["Coordinates of k are in the reciprocal axes of the conventional cell."], "caution": "The crystal's structure or ground state is in some doubt; see the notes after the results.", "values": {"band_gap_eV": 1.88, "gap_type": "indirect", "valence_top_at": "zone-boundary point k = (0.5, 0.5, 0)", "conduction_bottom_at": "Γ", "least_direct_gap_eV": 3.15, "least_direct_gap_at": "Γ", "band_gap_with_spin_orbit_eV": 1.87}, "structure": {"cell": {"a": 5.425, "c": 11.956}, "sites": [["Ag", "4a", 0, 0, 0], ["Y", "4a", 0, 0, 0.4629], ["S", "4a", 0, 0, 0.2312], ["S", "4a", 0, 0, 0.6902]], "relaxed_in": "r²SCAN", "starting_structure": "a calculated one from the Alexandria database"}, "ground_state": {"method": "r²SCAN", "program": "dft", "energy_above_hull_meV_per_atom": 21, "band_gap_eV": 1.3, "magnetic_order": "none"}, "notes_on_the_results": {"notes": ["The gap with spin–orbit coupling is HSE06's, less the 0.01 eV that the coupling takes from the gap in r²SCAN on this structure.", "The remaining notes are on the crystal's structure and ground state.", "The crystal's relaxation began in space group Cc with 8 atoms in the primitive cell, and ended within 0.03 Å of the higher symmetry of space group I4_1md.", "The crystal lies 21 meV per atom above another structure of this formula, one built by analogy with a form of YCuS₂, in space group Pnma."]}, "run_times": {"this_property": ["HSE06 single point with band energies (8 atoms, 75 k-points, bands at 6 k-points): 28 s on 16 vCPUs (Intel Xeon).", "r²SCAN+SOC single point with band energies (8 atoms, 60 k-points, with a search for the band edges over many further k-points): 29 s on 16 vCPUs (Intel Xeon).", "Together these used 15 vCPU-minutes.", "Of these, the runs added for a study of the band edges with spin–orbit coupling (methods run: r²SCAN+SOC) used 7.7 vCPU-minutes.", "A calculation may also rest on runs that weren't added for it."]}}